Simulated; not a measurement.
{"formula": "Tb2FeC4", "space_group": "Ibam", "property": "electric field gradients and quadrupole couplings", "method": {"name": "r²SCAN", "program": "our DFT code", "known_error": "In our tests on 74 crystals, none a known magnet or with a U, 83 quadrupole couplings lay typically 10% from the measured ones, but small ones can be far off, and in four salts with nearly degenerate d orbitals Fe's Mössbauer splittings were mostly 1.6 to 3 times too large."}, "notes": ["The gradients are for atoms at rest. Vzz is the tensor's principal value of largest size. A site's number counts its element's sites in the structure's order.", "The gradients are those of the magnetic state, whose order, uneven filling of the orbitals or slight distortion can give a site a gradient or an asymmetry that the structure's symmetry forbids. Where it makes a site's atoms differ, the largest is given.", "In our tests on five metals of lanthanides with 4f in the core, each relaxed in both codes, our DFT code's and VASP's gradients at atoms other than the lanthanide and Pt differed by up to a quarter, and small ones and their asymmetries by more.", "The remaining notes are on the crystal's structure and ground state.", "Tb is calculated as trivalent, with its 4f electrons held in the core, so their moment and levels are left out. Its PAW file is pslibrary's, regenerated with an added f projector that was set by agreement with VASP.", "r²SCAN puts the magnetic metals Cr, Fe and Co too low in energy beside many of their compounds, so one that has been made can seem unstable, most of all where that element is among its competing phases."], "caution": "Some of these results are doubtful; see the notes after them.", "values": {"sites": {"Tb": {"Vzz_1e21_V_per_m2": null}, "Fe": {"Vzz_1e21_V_per_m2": -7.64, "asymmetry": 0.29}, "C1": {"Vzz_1e21_V_per_m2": -3.47, "asymmetry": 0.41, "Vzz_axis": "towards a neighbouring C"}, "C2": {"Vzz_1e21_V_per_m2": -2.05, "asymmetry": 0.4, "Vzz_axis": "towards a neighbouring C"}}}, "structure": {"cell": {"a": 7.459, "b": 9.692, "c": 5.031}, "sites": [["Tb", "8j", 0.1585, 0.3558, 0], ["Fe", "4a", 0, 0, 0.25], ["C", "8j", 0.1649, 0.0777, 0], ["C", "8j", 0.1638, 0.6279, 0]], "relaxed_in": "r²SCAN", "starting_structure": "a calculated one from the Materials Project"}, "ground_state": {"method": "r²SCAN", "program": "our DFT code", "energy_above_hull_meV_per_atom": 2, "magnetic_order_without_4f_moments": "antiferromagnetic"}, "notes_on_the_results": {"notes": ["In 10²¹ V/m², Vzz comes out as +8.16 (asymmetry 0.07) at Tb. That isn't given as a value, since the 4f electrons are frozen as a round shell, which leaves out their own gradient.", "By Löwdin's projections, C1's p orbital along the axis of Vzz holds 1.18 electrons, and the two across it 1.05 each on average; C2's p orbital along the axis of Vzz holds 1.15 electrons, and the two across it 1.10 each on average. These counts move charge from anions to cations, so they compare only between sites with like neighbours, and to about 0.03 electron. In our tests an imbalance of under 0.2 electron followed the gradient poorly.", "At Fe, a coarser mesh of k-points may change the gradient by up to a quarter, or by 0.04 × 10²¹ V/m² where it is small.", "The remaining notes are on the crystal's structure and ground state.", "DFT often gives a metal weak moments, outside its 4f shells, that the real one lacks, so this one's may not be real."]}, "run_times": {"this_property": ["Our DFT code, r²SCAN single point with electric field gradients, 2 runs (28 atoms, spin-polarised): 25 s (180 k-points) and 71 s (300 k-points) on 16 vCPUs (AMD EPYC).", "Our DFT code, r²SCAN single point (28 atoms, 288 k-points, spin-polarised): 75 s on 16 vCPUs (AMD EPYC).", "Together these used 46 vCPU-minutes."]}}